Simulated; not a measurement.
{"formula": "Mg3In", "space_group": "P6_3/mmc", "property": "optical response and colour of a metal", "method": {"name": "r²SCAN", "program": "dft", "known_error": "In our tests on 21 metals, its reflectance near 633 nm missed the measured one by 4 percentage points in the median, but by 19 to 28 in copper, TiN and AuAl₂, and in an earlier test by 38 in VN."}, "notes": ["The spectrum is that of independent particles, without local fields or spin–orbit coupling. The free electrons' damping isn't calculated, but taken as 0.1 eV. The transitions between bands are smeared by 0.1 eV, and their lifetimes, which would smooth peaks and dips, are left out.", "A reflectance is a flat surface's at normal incidence, and the colour is that of its mirror reflection in daylight. They and ε are means over polarisations. The film is free-standing and has that mean ε, and the sunlight is AM1.5G. The sphere is far smaller than the wavelength, and a value for a range is a mean over photon energy.", "The lowest plasmon is taken as the first energy at which ε₁ rises through zero with an ε₂ under 2, or under 5 if that zero is sharp. The strongest peak of energy loss can lie far higher. Over 8 eV ε₁ often grazes zero, so the plasmon can be many eV wide, and another zero could have counted. Its energy hasn't been tested against measurement."], "structure": {"cell": {"a": 6.301, "c": 5.173}, "sites": [["Mg", "6h", 0.833, 0.666, 0.25], ["In", "2c", "1/3", "2/3", 0.25]], "relaxed_in": "r²SCAN", "starting_structure": "a calculated one from the Materials Project"}, "values": {"unscreened_plasma_energy_of_free_electrons_eV": 6.91, "least_unscreened_plasma_energy_over_polarisations_eV": 6.81, "polarisation_of_plasmon_and_onset": "none, as they are those of the mean ε", "lowest_plasmon_eV": 11.55, "interband_onset_eV": null, "reflectance_percent": {"450 nm": 85, "550 nm": 83, "633 nm": 82, "650 nm": 82}, "permittivity_at_633_nm": {"ε1": -30, "ε2": 22}, "interband_ε2": {"0.5 eV": 110, "0.75 eV": 79, "1 eV": 48, "1.25 eV": 62, "1.5 eV": 33, "2 eV": 21, "3 eV": 5.4, "5 eV": 0.9}, "plasmonic_quality_−ε1/ε2_at_633_nm": 1.4, "colour_CIELAB": {"L*": 93, "a*": 0, "b*": -2, "C*": 2}, "sunlight_absorbed_by_an_opaque_piece_percent": 16, "daylight_through_a_10_nm_film_percent": 15, "width_of_hyperbolic_range_eV": 0.0, "absorption_of_a_small_sphere_in_water_um2_per_um3": {"400 to 700 nm": 6.0, "700 to 1350 nm": 1.8}, "mean_interband_ε2_from_800_to_2500_nm": 64}, "ground_state": {"method": "r²SCAN", "program": "dft", "energy_above_hull_meV_per_atom": 0, "magnetic_order": "none"}, "notes_on_the_results": {"notes": ["The free electrons' plasma energy is 6.91 eV (6.8 across c and 7.1 along c). With the transitions between bands, the lowest plasmon lies at 11.55 eV, where the mean ε₁ rises through zero and ε₂, with the free electrons' part, is 0.07.", "The mean ε₂ of the transitions between bands is already over 1 at 0.3 eV, the lowest energy that is looked at, so no onset is given. A clear window, in which it stays under 1 just above the plasmon, is looked for only where the plasmon lies under 5 eV.", "At 633 nm, depending on the polarisation, it reflects 81% across c and 84% along c, a contrast of 3 points.", "The absorption of a small sphere of it in water has no strong, clear peak between 0.5 and 5 eV, but rises to 154 μm² per μm³ by 5 eV. The sphere's plasmon needs ε₁ near −3.5 and a small ε₂."]}, "run_times": {"this_property": ["r²SCAN single point with independent-particle optics (8 atoms, 441 k-points, 51 empty bands): 4.2 min on 4 vCPUs (AMD EPYC)."]}}